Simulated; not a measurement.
{"formula": "HfO2", "space_group": "P2_1/c", "property": "relaxed structure and ground state", "method": {"name": "RPBE", "program": "dft", "in_general": "The crystal is relaxed with density functional theory in a plane-wave PAW code, using RPBE, a GGA functional, with spin. DFT starts from a learned potential's guess (PET-MAD or PET-OMat) where that lies near the starting structure, and from the starting structure too where the guess goes far. A few collinear magnetic orders are tried wherever a moment survives, and the relaxation keeps the starting symmetry unless such an order lowers it. All this is at 0 K, for perfectly ordered crystals, without zero-point energy, spin–orbit coupling, a Hubbard U or long-range dispersion forces."}, "values": {"volume_Å3_per_atom": 12.1, "density_g_per_cm3": 9.63, "formation_energy_eV_per_atom": -3.269, "band_gap_eV": 4.12, "least_direct_gap_eV": 4.19, "magnetic_order": "none"}, "structure": {"cell": {"a": 5.203, "b": 5.241, "c": 5.402, "beta": 99.69}, "sites": [["Hf", "4e", 0.2251, 0.0435, 0.2914], ["O", "4e", 0.0493, 0.7432, 0.5261], ["O", "4e", 0.4348, 0.1752, 0.6479]], "relaxed_in": "RPBE", "starting_structure": "a measured one from the Crystallography Open Database", "before_relaxation": {"space_group": "P2_1/c", "cell": {"a": 5.118, "b": 5.186, "c": 5.284, "beta": 99.35}, "sites": [["Hf", "4e", 0.2245, 0.0397, 0.292], ["O", "4e", 0.0513, 0.7419, 0.5199], ["O", "4e", 0.4258, 0.1684, 0.6533]]}}, "measured": ["Measured at an unlisted temperature: a = 5.118 Å, b = 5.186 Å, c = 5.284 Å and β = 99.35° (Journal of Solid State Chemistry 179, 512, 2006; COD 1528988). The relaxed volume is 4.9% larger. In the measured cell, the relaxed fractional coordinates put every atom within 0.07 Å of its measured place."], "notes_on_the_results": {"notes": ["Relaxed HfO₂: space group P2_1/c, 12 atoms in the primitive cell, 12.10 Å³ per atom, 9.63 g/cm³", "Neighbours: Hf has 7 O at 2.06 to 2.31 Å. O1 has 4 Hf at 2.17 to 2.31 Å. O2 has 3 Hf (1 at 2.06, 1 at 2.09 and 1 at 2.16 Å). The shortest Hf–Hf distance is 3.36 Å.", "Formation energy: −3.269 eV per atom, from hcp Hf (space group P6_3/mmc) and O₂ molecules.", "Magnetism: no moments survive from a start with parallel spins.", "Band gap (RPBE): 4.12 eV, indirect, from Γ to the zone-boundary point k = (0.5, 0, 0). The least direct gap is 4.19 eV, at a point near k = (0.44, 0, 0.11). Here k is in the reciprocal axes of the conventional cell."]}, "run_times": {"this_calculation": ["RPBE single point, 2 runs (12 atoms): 20 s (280 k-points) and 22 s (72 k-points, spin-polarised) on 4 vCPUs (Intel Xeon).", "RPBE relaxation (12 atoms, 72 k-points, 8 steps): 57 s on 4 vCPUs (Intel Xeon).", "RPBE single point with band energies, 3 runs (12 atoms, 72 k-points): from 8 s (bands at 20 k-points) to 26 s (bands at 134 k-points) on 4 vCPUs (Intel Xeon), summing to 43 s.", "Together these used 9.5 vCPU-minutes."]}}